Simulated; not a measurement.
{"formula": "P", "space_group": "Cmce", "property": "dilute substitutional solute", "of": {"solute": "Rh"}, "method": {"name": "r²SCAN+rVV10 supercell, relaxed in a fixed cell and corrected for its strain", "program": "dft", "known_error": "In pure non-magnetic metals, plain r²SCAN missed 22 measured heats of solution by 0.13 eV on average and up to 0.5, 32 changes of volume by 0.6 Å³ and up to 3.8, with transition metals' the worst, and 18 bindings with a vacancy by 0.07 eV and up to 0.2, and all three heats at saturation were 0.3 to 0.7 eV too high."}, "notes": ["One atom of Rh took the place of one of P in a supercell of 48 atoms that repeats every 9.9 Å, and the atoms were relaxed in the fixed cell.", "No site between the atoms was calculated. Each relaxation kept its starting symmetry, so a lower form with less would have been missed. Zero-point motion and the entropy of vibrations are left out."], "caution": "Some of these results are doubtful; see the notes after them.", "values": {"replaces": "P", "heat_of_solution_from_its_element_eV": 0.08, "heat_of_solution_at_saturation_eV": 2.75, "change_of_volume_Å3_per_solute_atom": -6.3, "strongest_binding_with_a_neighbouring_vacancy_eV": null}, "structure": {"cell": {"a": 3.302, "b": 10.695, "c": 4.467}, "sites": [["P", "8f", 0, 0.0991, 0.0851]], "relaxed_in": "r²SCAN+rVV10", "starting_structure": "a measured one from the Crystallography Open Database"}, "ground_state": {"method": "r²SCAN+rVV10", "program": "dft", "energy_above_hull_meV_per_atom": 0, "magnetic_order": "none"}, "notes_on_the_results": {"notes": ["With a vacancy of P at 2.21 Å, a check fails. The electrons or holes that it frees crowd the bands of so small a supercell, which can make its energy far too high. So any figure below for the binding energy is only as calculated, and doesn't count as a value.", "Its heat of solution is 0.08 eV, counted from fcc Rh (space group Fm-3m). At saturation the heat is 2.75 eV, with a chemical potential, counted from the element at 0 K, of −2.67 eV for Rh, in equilibrium with solid RhP₃ from the Materials Project. The higher that is, the less dissolves.", "Relaxing moves the nearest atoms: 3 P by up to 0.20 Å inwards. By the cell's stress and the host's bulk modulus, each atom of Rh would shrink the crystal by 6.3 Å³, or 32% of a mean atom's volume. The Rh has next to no moment.", "Its binding energy with a vacancy of P at 2.21 Å is 1.28 eV, so they attract. There the Rh moves 1.10 Å towards the empty site, which is 50% of the way. With other neighbours it is 0.62 eV for P at 2.25 Å. Each is counted from the solute and the vacancy in cells of their own, with every cell corrected for its strain.", "Only the neutral solute was calculated. The host's bands only touch or overlap slightly, so the real crystal may have a gap, and a charged solute may then cost less.", "The remaining notes are on the crystal's structure and ground state.", "The ground state's bands, in r²SCAN+rVV10, touch or overlap only slightly, and that functional can close a real gap."]}, "run_times": {"this_property": ["Choice of a supercell: 2 s on 16 vCPUs (Intel Xeon).", "r²SCAN+rVV10 single point, 3 runs (4 atoms, 1,728 k-points): 8 to 9 s each on 4 vCPUs (AMD EPYC), summing to 26 s.", "r²SCAN+rVV10 single point, 7 runs: from 23 s (48 atoms, 16 k-points, spin-polarised) to 2.4 min (47 atoms, 144 k-points, spin-polarised) on 16 vCPUs (AMD EPYC), summing to 7.7 min.", "r²SCAN+rVV10 relaxation in a fixed cell, 9 runs (16 k-points): from 13 s (48 atoms, 5 steps) to 71 s (47 atoms, spin-polarised, 6 steps) on 16 vCPUs, summing to 4.7 min.", "Together these used 3.3 vCPU-hours.", "Its runs, timed or not, include those on the perfect crystal, but not any shared ones behind its elements' energies and its competing phases."]}}